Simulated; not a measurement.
{"formula": "AgGaS2", "space_group": "I-42d", "property": "sound speeds, the Debye temperature, and rough estimates of the thermal conductivity", "method": {"name": "Christoffel's equation for sound, starting from the crystal as relaxed in r²SCAN", "program": "VASP 6.6.1", "run_in": "r²SCAN", "by_quantity": ["Debye temperature, longitudinal speed of sound, transverse speed of sound: r²SCAN, from the elastic constants"], "in_general": "The elastic constants, from strained cells in the ground state's own method, give the speeds and the Debye temperature. Cahill's model gives the conductivity of a glass, and Slack's formula a rough one for the crystal, with no scattering calculated and the anharmonicity guessed from Poisson's ratio. In our test on 51 measured crystals, with r²SCAN's elastic constants, Slack's was typically off by a factor of 2.6, either way. The ground state's own program gives the stresses. Our own scripts fit the elastic constants to them, and apply the published formulas."}, "structure": {"cell": {"a": 5.758, "c": 10.392}, "sites": [["Ag", "4a", 0, 0, 0], ["Ga", "4b", 0, 0, 0.5], ["S", "8d", 0.2893, 0.25, 0.125]], "relaxed_in": "r²SCAN", "starting_structure": "a measured one from the Crystallography Open Database"}, "values": {"longitudinal_sound_speed_of_a_polycrystal_in_km/s": 4.5, "shear_sound_speed_of_a_polycrystal_in_km/s": 2.07, "Debye_mean_of_the_sound_speeds_in_km/s": 2.3, "highest_sound_speed_in_any_direction_in_km/s": 4.8, "lowest_sound_speed_in_any_direction_in_km/s": 1.62, "acoustic_impedance_of_a_polycrystal_in_MRayl": 21.0, "Debye_temperature_from_the_elastic_constants_in_K": 247, "least_lattice_thermal_conductivity_at_300_K_by_Cahill's_model_in_W/(m_K)": 0.58, "lattice_thermal_conductivity_at_300_K_by_Slack's_formula_in_W/(m_K)": 1.2}, "notes_on_the_results": {"notes": ["Sound, from the elastic constants by VASP's r²SCAN: in a polycrystal 4.50 km/s lengthwise and 2.07 in shear, from a bulk modulus of 67.9 GPa, a shear modulus of 19.9 GPa and a density of 4.66 g/cm³. Its acoustic impedance is 21.0 MRayl.", "The three waves' speeds in km/s are 4.37, 2.66 and 2.26 along a; 4.11, 2.26 and 2.26 along c. Over all directions they range from 1.62 to 4.80.", "Debye temperature: 247 K, from a mean speed of 2.30 km/s, which is over the single crystal's directions and weights the slowest waves most.", "Cahill's model gives 0.58 W/(m K) at 300 K for the conductivity that its lattice would have as a glass, which is roughly the least that it could have.", "Slack's formula gives 1.2 W/(m K) at 300 K, for 8 atoms in the primitive cell and a Grüneisen parameter of 2.28, which is only guessed from Poisson's ratio, 0.37. No scattering of phonons was calculated."]}, "run_times": {"this_calculation": ["The learned potential PET-OMat, finite-difference Hessian to precondition DFT's relaxation, 5 runs (8 atoms): 8 s each on 4 vCPUs (AMD EPYC), summing to 40 s.", "VASP, r²SCAN relaxation in a fixed cell for the elastic constants, 5 runs (8 atoms, 5×5×5 k-mesh): from 2.7 min (2 steps) to 9.1 min (4 steps) on 16 vCPUs, summing to 29 min.", "Together these used 7.8 vCPU-hours."]}}